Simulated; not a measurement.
{"formula": "KTlI2", "space_group": "R-3m", "property": "refractive index and optical absorption", "method": {"name": "r²SCAN+rVV10 by independent particles, moved to HSE06's gap, without excitons, local fields, phonons or spin–orbit coupling", "program": "dft", "known_error": "In our tests on 54 crystals with direct gaps over 1.2 eV, it missed the refractive index measured below the gap by 3% on average, while Abbe numbers were about a quarter too high, and absorption near the edge was often only half the measured."}, "notes": ["If p, d or f levels of Tl and I form a band edge, spin–orbit coupling mixes them, which can shrink the spread between polarisations.", "The onsets share the error of HSE06's gap. In our tests on ten halides of Tl or Pb, HSE06 without spin–orbit coupling missed the measured gap by 0.3 eV on average, either way.", "In our tests on five halides of Tl or Pb, HSE06's gap with the coupling was 0.4 to 1.0 eV narrower than the measured one.", "Coordinates of k are in the reciprocal axes of the conventional cell.", "The remaining notes are on the crystal's structure and ground state.", "Without spin–orbit coupling, the gap in r²SCAN+rVV10 of a halide of Tl or Pb is typically about 10% too narrow.", "With spin–orbit coupling a gap in r²SCAN+rVV10 is usually too narrow, so it needn't be nearer the real one than the gap without."], "caution": "Some of these results are doubtful; see the notes after them.", "structure": {"cell": {"a": 4.926, "c": 24.371}, "sites": [["K", "3a", 0, 0, 0], ["Tl", "3b", 0, 0, 0.5], ["I", "6c", 0, 0, 0.2504]], "relaxed_in": "r²SCAN+rVV10", "starting_structure": "a calculated one from the Alexandria database"}, "values": {"refractive_index_at_long_wavelengths": 2.01, "electronic_permittivity": 4.06, "refractive_index_at_589_nm": 2.1, "birefringence_at_long_wavelengths": 0.002, "birefringence_at_589_nm": 0.001, "abbe_number": 16, "onset_of_direct_absorption_at_1_per_μm_eV": 3.99, "onset_above_band_gap_eV": 0.24, "onset_of_direct_absorption_at_10_per_μm_eV": 4.5, "direct_absorption_at_589_nm_per_μm": 0, "efficiency_of_an_ideal_solar_cell_0.5_μm_thick_by_direct_absorption_percent": 0.1}, "ground_state": {"method": "r²SCAN+rVV10", "program": "dft", "energy_above_hull_meV_per_atom": 15, "magnetic_order": "none"}, "notes_on_the_results": {"notes": ["Every transition is moved up by 0.39 eV, which makes the least direct gap 3.75 eV, as in HSE06. That is also its band gap.", "The transition across r²SCAN+rVV10's least direct gap, at the zone-boundary point k = (0, 0, 1.5), is allowed: its Kane energy 2|p|²/m is 1.15 eV, as a mean over polarisations (0.00 across c and 3.5 along c).", "Some polarisation reaches 1 per μm at 3.79 eV, and at 4.29 eV all of them do, a spread of 0.50 eV. By axis, it is first reached at 4.29 eV across c and 3.79 eV along c.", "Up to 11 eV, the mean ε₂, smoothed by 0.1 eV, has peaks of 11 at 5.6 eV and 8.3 at 6.3 eV.", "Spin–orbit coupling, which is left out, narrows the least direct gap by 0.38 eV, and may move the onsets by as much.", "The remaining notes are on the crystal's structure and ground state.", "Another structure of this formula, one from OQMD in space group P4/mmm, lies 6 meV per atom below the crystal."]}, "run_times": {"this_property": ["HSE06 single point with band energies (4 atoms, 32 k-points, bands at 2 k-points): 25 s on 16 vCPUs (Intel Xeon).", "r²SCAN+rVV10 single point with independent-particle optics (4 atoms, 108 k-points, 57 bands, k·p interpolation between the k-points): 38 s on 4 vCPUs (Intel Xeon).", "r²SCAN+rVV10 single point with independent-particle optics (4 atoms, 108 k-points, 1 k-point for the optics, 12 empty bands): 23 s on 4 vCPUs (Intel Xeon).", "Together these used 11 vCPU-minutes."]}}